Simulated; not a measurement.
{"material": "ZnO with Mg on 41.7% of the cation sites, stress-free", "series": ["ZnO with n Mg on cation sites, in a cell of 48 formula units, stress-free: the number n changes", "Wurtzites with 20 Mg on cation sites, in a cell of 48 formula units, stress-free: the host changes", "ZnO with 20 X on cation sites, in a cell of 48 formula units, stress-free: the element X changes"], "method": "Plane-wave PAW DFT in our DFT code, with static nuclei, in a neutral periodic cell of 48 formula units, Zn28Mg20O48. Structures were searched with the learned potential PET-MAD, which also proposed the steps, and relaxed on r²SCAN+rVV10's forces at the k-point (¼, ¼, ¼). Values in r²SCAN, PBEsol and LDA are each relaxed again in that functional, on its own lattice, and HSE06's are single points on the r²SCAN+rVV10 structures. Energies, gaps and charges are taken on four k-points that include Γ, after a search for lower electronic states, which also tries spin in the main method, and in the others if the gap is narrow. A gap is between the last filled and the first empty level there, a defect's included. The smooth cutoff is centred at 570 eV, or 510 eV in HSE06. The cell's size and c/a are free, and it keeps its hexagonal shape. The cations are in one fixed quasi-random arrangement. Coordinations are Hoppe's effective ones, with their weighted bond lengths. The dopants' and vacancies' sites aren't searched again in the reversed state, so it can differ in energy. Uniform reversal is a climbing elastic band on which the columns of atoms along c are held in step. The atoms are otherwise free. A barrier is its top over the starting state. That top wasn't tested for a second unstable direction, so a lower way may lie beside it. The polarisation is half the charge that a reversal moves along c, by Berry phases. Those phases, and the images' and the reversed state's energies, are at (¼, ¼, ¼). The steepest slope is the field along c at which the band's own path would run downhill throughout. Nothing is relaxed in a field, so it only estimates the intrinsic coercive field. Real films switch by nuclei and moving walls, at lower fields. The free path holds no atoms, and its barrier depends on the cell's size. It was searched with PET-MAD, on which its way between the saddles rests. The other methods have only the saddle that is highest in the main one.", "known_errors": ["The checks against measurements give mean differences, for r²SCAN+rVV10 unless another method is named. Our marks were set beforehand. A value's is in brackets, and changes between compositions or stresses have to be within 50% of their size, with 80% going the right way.", "The polarisation, against the remanent one of AlScN, AlBN, AlYN, AlGdN, GaScN and ZnMgO films: 7% off on 15 values (mark 10%); the changes are 37% off; 6 of 6 go the right way. This met our marks.", "The steepest slope of a uniform reversal's energy against its polarisation, in stress-free cells, against alloy films' coercive fields: 4.0 times as large on 9 values (mark 50%). This missed our marks. In clamped AlScN it's 6 times. Films switch by nuclei and moving walls.", "That slope's relative changes, against those of coercive fields: the changes are 39% off; 12 of 14 go the right way. This met our marks.", "Barriers have no measured values. Other dopants weren't checked, nor the effects of vacancies.", "VASP's r²SCAN+rVV10 differs by 1% on 6 barriers (of 228 meV per formula unit on average).", "In undoped crystals, on 24 barriers (of 409 meV per formula unit on average), the differences from the RPA are 3% for r²SCAN+rVV10, 4% for r²SCAN, 8% for PBEsol, 4% for LDA and 2% for HSE06.", "The free path is searched twice, the second time harder, and the lower sound one is kept. ", "Our DFT code warns that the Berry phases' mesh is coarse, but 2×2×4 k-points changed 7 polarisations by 0.2% at most.", "Another quasi-random arrangement of the dopants changed 12 uniform barriers by 4% on average, and 19 meV per formula unit at most."], "starting_state": {"r²SCAN+rVV10": {"a_A": 3.243, "c_A": 5.144, "c_over_a": 1.586, "mean_u": 0.3843, "least_and_most_buckling_of_a_column_A": [0.59, 0.6], "volume_per_cation_site_A3": 23.43, "by_element": {"Zn": {"coordination": 4.0, "bond_A": 1.972, "bader_charge_e": 1.27}, "Mg": {"coordination": 4.0, "bond_A": 1.962, "bader_charge_e": 1.73}, "O": {"coordination": 4.0, "bond_A": 1.968, "bader_charge_e": -1.47}}}, "gap_eV": {"r²SCAN+rVV10": 2.22, "HSE06": 3.51}}, "uniform_reversal": {"by the layered hexagonal structure": {"motion": "Each buckled layer flattens, and buckles the other way.", "barrier_meV_per_formula_unit": {"r²SCAN+rVV10": 40.1, "r²SCAN": 47.7, "PBEsol": 46.2, "LDA": 42.7, "HSE06": 56.6}, "polarisation_uC_per_cm2": {"r²SCAN+rVV10": 81.5, "r²SCAN": 81.3, "PBEsol": 81.6, "LDA": 83.8}, "steepest_slope_as_a_field_there_and_back_MV_per_cm": {"r²SCAN+rVV10": [10.7, 10.7], "r²SCAN": [11.8, 11.8], "PBEsol": [11.0, 11.1], "LDA": [10.9, 10.9]}, "reversed_state's_energy_meV_per_formula_unit": {"r²SCAN+rVV10": 0.0, "r²SCAN": 0.1, "PBEsol": 0.0, "LDA": 0.0}, "r²SCAN+rVV10": {"anions'_mean_travel_against_the_cations_A": 1.191, "effective_charge_of_an_anion_over_that_travel_e": -2.0, "images": {"charge_switched_uC_per_cm2": [0.0, 6.5, 15.3, 27.2, 43.3, 61.6, 81.8, 101.7, 119.7, 135.8, 147.7, 156.6, 163.1], "energy_meV_per_formula_unit": [0.0, 5.4, 18.9, 33.5, 40.0, 34.0, 24.3, 34.2, 40.2, 33.6, 19.0, 5.3, 0.0], "largest_force_left_eV_per_A": 0.03}}, "top": {"r²SCAN+rVV10": {"a_A": 3.381, "c_A": 4.572, "c_over_a": 1.353, "mean_u": 0.5499, "least_and_most_buckling_of_a_column_A": [-0.23, -0.23], "volume_per_cation_site_A3": 22.63, "by_element": {"Zn": {"coordination": 4.0, "bond_A": 1.989, "bader_charge_e": 1.29}, "Mg": {"coordination": 4.3, "bond_A": 1.998, "bader_charge_e": 1.74}, "O": {"coordination": 4.1, "bond_A": 1.993, "bader_charge_e": -1.48}}}, "gap_eV": {"r²SCAN+rVV10": 2.33, "HSE06": 3.59}}}}, "lowest_free_path_found": {"search": "PET-MAD relaxed 10 paths, towards 1 reversed state. The one that was kept, by its r²SCAN+rVV10 top, began as the route by the layered hexagonal structure, taken as a moving front. It has 2 high summits in PET-MAD, of which r²SCAN+rVV10 refined 1.", "barrier_meV_per_formula_unit": {"r²SCAN+rVV10": 40.1, "r²SCAN": 47.6, "PBEsol": 46.1, "LDA": 42.6, "HSE06": 56.6}, "note": "Its columns are in step at its top, as at a saddle of uniform reversal, though a single atom can lead the motion there.", "r²SCAN+rVV10": {"barrier_eV_per_cell": 1.92, "columns_at_the_top": {"under a fifth of the way": 0, "on their way": 24, "over four fifths of the way": 0}}, "top": {"r²SCAN+rVV10": {"a_A": 3.381, "c_A": 4.571, "c_over_a": 1.352, "mean_u": 0.5497, "least_and_most_buckling_of_a_column_A": [-0.24, -0.22], "volume_per_cation_site_A3": 22.63, "by_element": {"Zn": {"coordination": 4.0, "bond_A": 1.988, "bader_charge_e": 1.29}, "Mg": {"coordination": 4.3, "bond_A": 1.998, "bader_charge_e": 1.74}, "O": {"coordination": 4.1, "bond_A": 1.993, "bader_charge_e": -1.48}}}, "gap_eV": {"r²SCAN+rVV10": 2.33, "HSE06": 3.59}}}, "changes": {"from": "ZnO, stress-free", "the barrier to uniform reversal by the layered hexagonal structure, in meV per formula unit": {"r²SCAN+rVV10": -67.5, "r²SCAN": -71.1, "PBEsol": -75.5, "LDA": -81.7, "HSE06": -74.6, "methods_agree_on_the_sign": "yes"}, "the barrier on the lowest free path found, in meV per formula unit": {"r²SCAN+rVV10": -26.8, "r²SCAN": -14.3, "PBEsol": -13.7, "LDA": -24.6, "HSE06": 0.9, "methods_agree_on_the_sign": "too close to tell", "note": "The two paths differ in kind, as only one has its rows in step at its top."}, "the polarisation that reverses by the layered hexagonal structure, in μC/cm²": {"r²SCAN+rVV10": -3.9, "r²SCAN": -3.6, "PBEsol": -4.0, "LDA": -4.5, "methods_agree_on_the_sign": "yes"}}, "r²SCAN+rVV10_structure_at_the_top_by_the_layered_hexagonal_structure": {"cell_A": [[10.142, 0.0, 0.0], [0.0, 11.711, 0.0], [0.0, 0.0, 9.145]], "fractional_positions": {"Zn": "0.0007 0.0020 0.9567; 0.1629 0.2531 0.9573; 0.9998 0.9970 0.4615; 0.1704 0.2482 0.4604; 0.9990 0.1680 0.7040; 0.1644 0.4178 0.6999; 0.0027 0.6666 0.2039; 0.1650 0.9165 0.2103; 0.9991 0.5026 0.4507; 0.9971 0.6650 0.7138; 0.1664 0.9175 0.7063; 0.3301 0.1677 0.1970; 0.4998 0.4198 0.1977; 0.4948 0.2528 0.4517; 0.5030 0.7487 0.9492; 0.4992 0.9123 0.2061; 0.5021 0.9198 0.7103; 0.8302 0.2488 0.9581; 0.6662 0.9959 0.4514; 0.8334 0.2494 0.4588; 0.6636 0.1658 0.6993; 0.8352 0.4171 0.7049; 0.6701 0.5027 0.9575; 0.8367 0.9167 0.2041; 0.6632 0.4972 0.4596; 0.8365 0.7501 0.4512; 0.6723 0.6667 0.6989; 0.8317 0.9160 0.7137", "Mg": "0.0000 0.1663 0.2144; 0.1695 0.4153 0.2169; 0.0003 0.4970 0.9668; 0.1643 0.7517 0.9563; 0.1659 0.7498 0.4614; 0.3318 0.9976 0.9593; 0.5045 0.2494 0.9645; 0.3342 0.0034 0.4579; 0.3347 0.1682 0.7196; 0.5024 0.4146 0.7188; 0.3308 0.4997 0.9564; 0.3359 0.6687 0.2060; 0.3371 0.5010 0.4604; 0.4986 0.7523 0.4680; 0.3320 0.6662 0.7102; 0.6683 0.0010 0.9660; 0.6680 0.1671 0.2172; 0.8303 0.4148 0.2127; 0.8328 0.7487 0.9669; 0.6629 0.6663 0.2183", "O": "0.9998 0.9994 0.2374; 0.1681 0.2481 0.2363; 0.0009 0.1657 0.4774; 0.1667 0.4185 0.4711; 0.9998 0.0017 0.7304; 0.1641 0.2524 0.7309; 0.9990 0.1676 0.9908; 0.1685 0.4165 0.9956; 0.9992 0.4996 0.2248; 0.1682 0.7490 0.2357; 0.9990 0.6664 0.4871; 0.1690 0.9169 0.4812; 0.0004 0.4979 0.7428; 0.1655 0.7505 0.7323; 0.0013 0.6654 0.9805; 0.1653 0.9167 0.9853; 0.3343 0.0020 0.2317; 0.4968 0.2521 0.2224; 0.3354 0.1677 0.4964; 0.4995 0.4149 0.4965; 0.3327 0.9994 0.7358; 0.5038 0.2484 0.7438; 0.3323 0.1664 0.9704; 0.5001 0.4187 0.9700; 0.3362 0.5024 0.2347; 0.4977 0.7504 0.2465; 0.3318 0.6665 0.4877; 0.4995 0.9198 0.4856; 0.3313 0.4990 0.7324; 0.5027 0.7487 0.7204; 0.3332 0.6679 0.9789; 0.4997 0.9144 0.9805; 0.6668 0.9973 0.2246; 0.8345 0.2497 0.2377; 0.6628 0.1652 0.4695; 0.8346 0.4176 0.4771; 0.6677 0.0025 0.7427; 0.8310 0.2497 0.7288; 0.6681 0.1660 0.9969; 0.8317 0.4151 0.9905; 0.6640 0.4984 0.2358; 0.8344 0.7492 0.2241; 0.6688 0.6669 0.4717; 0.8316 0.9147 0.4873; 0.6700 0.5020 0.7309; 0.8321 0.7496 0.7441; 0.6642 0.6670 0.9956; 0.8356 0.9167 0.9805"}}, "run_times": ["one route's r²SCAN+rVV10 relaxations and elastic bands in our DFT code, with starts and steps from PET-MAD (96 atoms): 693 s on 4 vCPUs (AMD EPYC).", "a search for paths with PET-MAD, and its r²SCAN+rVV10 saddles in our DFT code (96 atoms): 1,671 s on 8 vCPUs (AMD EPYC).", "a search for paths with PET-MAD, and its r²SCAN+rVV10 saddles in our DFT code (96 atoms): 3,735 s on 16 vCPUs (AMD EPYC).", "r²SCAN+rVV10 single points in our DFT code, with a search for lower electronic states and Bader charges (96 atoms): 313 s on 8 vCPUs (AMD EPYC).", "the phases, bands and saddle relaxed again in r²SCAN, in our DFT code, with steps from PET-MAD (96 atoms): 393 s on 4 vCPUs (AMD EPYC).", "r²SCAN single points in our DFT code, with a search for lower electronic states (96 atoms): 132 s on 8 vCPUs (AMD EPYC).", "the phases, bands and saddle relaxed again in PBEsol, in our DFT code, with steps from PET-MAD (96 atoms): 415 s on 4 vCPUs (AMD EPYC).", "PBEsol single points in our DFT code, with a search for lower electronic states (96 atoms): 66 s on 8 vCPUs (AMD EPYC).", "the phases, bands and saddle relaxed again in LDA, in our DFT code, with steps from PET-MAD (96 atoms): 351 s on 4 vCPUs (AMD EPYC).", "LDA single points in our DFT code, with a search for lower electronic states (96 atoms): 72 s on 8 vCPUs (AMD EPYC).", "HSE06 single points in our DFT code, with a search for lower electronic states (96 atoms): 43 s on one H200.", "r²SCAN+rVV10 single points in our DFT code, with a search for lower electronic states and Berry phases (96 atoms): 122 s on 8 vCPUs (AMD EPYC).", "r²SCAN single points in our DFT code, with a search for lower electronic states and Berry phases (96 atoms): 128 s on 8 vCPUs (AMD EPYC).", "PBEsol single points in our DFT code, with a search for lower electronic states and Berry phases (96 atoms): 89 s on 8 vCPUs (AMD EPYC).", "LDA single points in our DFT code, with a search for lower electronic states and Berry phases (96 atoms): 89 s on 8 vCPUs (AMD EPYC)."]}